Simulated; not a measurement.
{"formula": "HgCd(SCN)4", "space_group": "I-4", "property": "electric field gradients and quadrupole couplings", "method": {"name": "r²SCAN", "program": "dft", "known_error": "These runs use's own PAW data, which differ from the ground state's."}, "notes": ["The gradients are for atoms at rest. Vzz is the tensor's principal value of largest size. A coupling is the size of eQVzz/h, for the isotope's tabulated quadrupole moment Q (Stone, IAEA, INDC(NDS)-0833, 2021).", "Spin–orbit coupling is left out, which can move the gradients at and beside Hg. In our tests it moved some heavy elements' by next to nothing, and Bi's in Bi₂Se₃ by over half.", "We haven't compared a gradient at Hg with measurement, so the known error doesn't cover it.", "The remaining notes are on the crystal's structure and ground state.", "The gap in r²SCAN is typically 20 to 30% too narrow, by our tests."], "structure": {"cell": {"a": 11.626, "c": 4.241}, "sites": [["Hg", "2a", 0, 0, 0], ["Cd", "2c", 0, 0.5, 0.25], ["C", "8g", 0.0826, 0.2635, 0.8651], ["N", "8g", 0.0509, 0.3489, 0.98], ["S", "8g", 0.1292, 0.1457, 0.6967]], "relaxed_in": "r²SCAN", "starting_structure": "a calculated one from the Materials Project"}, "values": {"sites": {"Hg": {"Vzz_1e21_V_per_m2": 12.7, "asymmetry": 0.0, "Vzz_axis": "along c", "isotope": "201Hg", "quadrupole_coupling_size_MHz": 119, "highest_NQR_line_MHz": 59.4}, "Cd": {"Vzz_1e21_V_per_m2": 4.63, "asymmetry": 0.0}, "C": {"Vzz_1e21_V_per_m2": -3.65, "asymmetry": 0.04}, "N": {"Vzz_1e21_V_per_m2": -3.1, "asymmetry": 0.61, "isotope": "14N", "quadrupole_coupling_size_MHz": 1.53, "highest_NQR_line_MHz": 1.38}, "S": {"Vzz_1e21_V_per_m2": 19.9, "asymmetry": 0.71, "isotope": "33S", "quadrupole_coupling_size_MHz": 33.4, "highest_NQR_line_MHz": 18.1}}}, "ground_state": {"method": "r²SCAN", "program": "dft", "energy_above_hull_meV_per_atom": 306, "magnetic_order": "none"}, "run_times": {"this_property": ["r²SCAN single point with electric field gradients (14 atoms, 160 k-points): 32 s on 4 vCPUs (Intel Xeon)."]}}